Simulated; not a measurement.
{"material": "Ag₅Zn₈", "family": "alloyed compounds of solder joints and wire bonds", "design": {"compound": "Ag5Zn8", "pad_additive": "none", "pad_percent": 20, "solder_additive": "none", "solder_percent": 10}, "formula": "Ag5Zn8", "started_from": "a measured structure of the plain compound (Wyckoff, The Structure of Crystals, second edition, 1931; Crystallography Open Database 5910015)", "space_group_of_that_start": "I-43m", "method": "r²SCAN, at 0 K, with the cell and atoms relaxed and without spin–orbit coupling", "check_against_measurements": {"summary": "For plain compounds the change of volume passed its check against diffraction, where differences between two missed by 1.6 percentage points (root mean square, 106 crystals), or 2.1 for those of Fe and Co (19). So did an additive's effect on it in alloys without Fe or Co, missing by 0.8 in 10 series. The heat was compared with calorimetry on 52 crystals, and on 11 additions, whose effects it missed by 3.7 kJ for each mole of atoms, against a bar of 2.5, and the energy above rivals is unchecked.", "properties": {"change of volume": {"bar": "missed, with an error in an additive's effect of 1.01 percentage points in alloys with Fe or Co, the only ones that missed, against a bar of 1 and 1.7 for predicting no change", "least_change_taken_as_resolved": "2.2 percentage points"}, "heat of reaction": {"bar": "missed, with an error in a change of 11 kJ for each mole of atoms, against a bar of 8 and 27 for predicting no change", "least_change_taken_as_resolved": "11.1 kJ/mol of atoms"}}}, "warnings": "The compound is in the lowest of the ordered structures that were tried, which isn't always the one that is known, and it may form only when hot or under pressure. Most measured compounds of Cu, Ni, Fe and Co give out more heat than is calculated, so a positive heat needn't mean that one doesn't form. The rivals are the elements and a list of binary compounds, calculated in the same way, with no solid solutions or ternary compounds. Phonons aren't tested.", "volume_change_on_forming_from_the_solid_elements_percent": -0.83, "heat_of_formation_kJ_per_mole_of_atoms": -3.43, "energy_above_its_rivals_kJ_per_mole_of_atoms": -1.13, "rivals_lowest_mixture_by_shares_of_the_atoms": {"Zn": 0.231, "AgZn": 0.769}, "largest_move_of_an_atom_on_relaxing_angstrom": 0.12, "largest_strain_of_the_cells_shape_percent": 0.0, "passes_the_test_of_stability": true, "test_of_stability": "On relaxing, no atom moves by over 0.6 Å and the cell's shape strains by at most 12%. The crystal also lies at most 5 kJ for each mole of atoms above its rivals, or, if the compound without additives already lies above its own rivals, at most 5 kJ more than that.", "volume_cubic_angstrom_per_atom": 15.4, "density_g_per_cm3": 8.812, "structure_before_relaxing": {"cell_angstrom": [[-4.665, 4.665, 4.665], [4.665, -4.665, 4.665], [4.665, 4.665, -4.665]], "symbols": ["Ag", "Ag", "Ag", "Ag", "Ag", "Ag", "Ag", "Ag", "Ag", "Ag", "Zn", "Zn", "Zn", "Zn", "Zn", "Zn", "Zn", "Zn", "Zn", "Zn", "Zn", "Zn", "Zn", "Zn", "Zn", "Zn"], "fractional_positions": [[0.344, 0.344, 0.344], [0.656, 0.0, 0.0], [-0.0, 0.0, 0.656], [-0.0, 0.656, 0.0], [0.0, 0.3558, 0.3558], [0.6442, 0.0, 0.6442], [0.0, 0.6442, 0.6442], [0.3558, 0.0, 0.3558], [0.6442, 0.6442, 0.0], [0.3558, 0.3558, 0.0], [0.7822, 0.7822, 0.7822], [0.2178, 0.0, 0.0], [-0.0, -0.0, 0.2178], [0.0, 0.2178, 0.0], [0.6506, 0.6506, 0.3744], [0.3494, 0.7238, -0.0], [0.2762, 0.2762, 0.6256], [0.7238, 0.3494, -0.0], [0.3744, 0.6506, 0.6506], [0.0, 0.3494, 0.7238], [0.6256, 0.2762, 0.2762], [0.0, 0.7238, 0.3494], [0.6506, 0.3744, 0.6506], [0.7238, 0.0, 0.3494], [0.2762, 0.6256, 0.2762], [0.3494, -0.0, 0.7238]]}, "structure_after_relaxing": {"cell_angstrom": [[-4.6432, 4.6432, 4.6432], [4.6432, -4.6432, 4.6432], [4.6432, 4.6432, -4.6432]], "symbols": ["Ag", "Ag", "Ag", "Ag", "Ag", "Ag", "Ag", "Ag", "Ag", "Ag", "Zn", "Zn", "Zn", "Zn", "Zn", "Zn", "Zn", "Zn", "Zn", "Zn", "Zn", "Zn", "Zn", "Zn", "Zn", "Zn"], "fractional_positions": [[0.35897, 0.35897, 0.35897], [0.64103, -0.0, -0.0], [-0.0, -0.0, 0.64103], [-0.0, 0.64103, -0.0], [-0.0, 0.35365, 0.35365], [0.64635, -0.0, 0.64635], [0.0, 0.64635, 0.64635], [0.35365, -0.0, 0.35365], [0.64635, 0.64635, -0.0], [0.35365, 0.35365, -0.0], [0.78189, 0.78189, 0.78189], [0.21811, -0.0, 0.0], [-0.0, -0.0, 0.21811], [0.0, 0.21811, 0.0], [0.65585, 0.65585, 0.37083], [0.34415, 0.71498, -0.0], [0.28502, 0.28502, 0.62917], [0.71498, 0.34415, -0.0], [0.37083, 0.65585, 0.65585], [-0.0, 0.34415, 0.71498], [0.62917, 0.28502, 0.28502], [-0.0, 0.71498, 0.34415], [0.65585, 0.37083, 0.65585], [0.71498, -0.0, 0.34415], [0.28502, 0.62917, 0.28502], [0.34415, -0.0, 0.71498]]}, "unused_percentage": "Where the design's additive is \"none\", nothing is added, and the percentage beside it has no effect.", "run_times": ["r²SCAN relaxation of the cell, 2 runs (26 atoms): 101 to 111 s each on 16 vCPUs (AMD EPYC, Intel Xeon).", "r²SCAN bands in the DFT code (26 atoms): 33 s on 16 vCPUs (AMD EPYC)."]}